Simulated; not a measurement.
{"formula": "MgAg5Au6", "space_group": "Cmmm", "property": "plasma frequency and Fermi velocity", "method": {"name": "r²SCAN", "program": "The DFT code and BoltzTraP2 26.3.1", "known_error": "In our tests on 28 metals, its plasma frequencies missed the measured ones by 13% in the median and were mostly too high, most of all in the magnets Fe and FeSn, at 1.7 and 2.6 times the measured."}, "notes": ["BoltzTraP2 interpolated the bands from 3088 irreducible k-points. The sums over the Fermi surface are at 300 K, without spin–orbit coupling. The plasma frequency is Drude's, unscreened. All electrons are taken to have one mean free path λ, which isn't calculated. Correlations that make electrons heavier are left out."], "structure": {"cell": {"a": 4.102, "b": 12.383, "c": 8.189}, "sites": [["Mg", "2a", 0, 0, 0], ["Ag", "2d", 0, 0, 0.5], ["Ag", "4i", 0, 0.3322, 0], ["Ag", "4j", 0, 0.3341, 0.5], ["Au", "4l", 0, 0.5, 0.2426], ["Au", "8n", 0, 0.1653, 0.249]], "relaxed_in": "r²SCAN", "starting_structure": "a calculated one from the Alexandria database"}, "values": {"plasma_frequency_eV": 7.74, "rms_fermi_velocity_1e5_m_per_s": 12.3, "resistivity_times_mean_free_path_1e-16_ohm_m2": 10.5, "lowest_plasma_frequency_eV": 7.44, "highest_plasma_frequency_eV": 7.93, "resistivity_times_mean_free_path_along_best_axis_1e-16_ohm_m2": 10.1, "resistivity_times_mean_free_path_along_worst_axis_1e-16_ohm_m2": 11.3}, "ground_state": {"method": "r²SCAN", "program": "dft", "energy_above_hull_meV_per_atom": 10, "magnetic_order": "none"}, "notes_on_the_results": {"notes": ["The plasma frequency is 7.93 eV along b, 7.83 along a and 7.44 along c, with a root mean square of 7.74. On their own k-mesh, these sums have 0.26 states per eV and atom at the Fermi level.", "The resistivity times λ is 10.1 × 10⁻¹⁶ Ω m² along a, 10.1 along b and 11.3 along c, with a harmonic mean of 10.5."]}, "run_times": {"this_property": ["r²SCAN single point with band energies, 14 runs (12 atoms, 240 k-points): from 14 s (bands at 81 k-points) to 33 s (bands at 320 k-points) on 16 vCPUs (AMD EPYC), summing to 5.6 min.", "BoltzTraP2, band interpolation and Boltzmann transport, 5 runs (12 atoms): from 13 s (9 bands, 452 irreducible k-points) to 77 s (9 bands, 3,088 irreducible k-points) on 4 vCPUs (AMD EPYC), summing to 2.4 min.", "Together these used 1.7 vCPU-hours."]}}